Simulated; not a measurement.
{"formula": "NaCrSi2O6", "space_group": "C2/c", "property": "refractive index and optical absorption", "method": {"name": "r²SCAN+U by independent particles, moved to HSE06's gap, without excitons, local fields, phonons or spin–orbit coupling", "program": "dft", "known_error": "We have no test on magnets, and in our tests on 54 other crystals with direct gaps over 1.2 eV, it missed the refractive index measured below the gap by 3% on average."}, "notes": ["In a magnet one shift for all transitions is crude, and those within an ion's own shell, which colour many such crystals, are missing.", "The onsets share the error of HSE06's gap. In our tests on 44 magnetic insulators of 3d metals, HSE06 missed the measured gap, mostly an edge of absorption, by 0.7 eV on average, and was usually too wide.", "Coordinates of k are in the reciprocal axes of the conventional cell.", "The remaining notes are on the crystal's structure and ground state.", "In our tests on oxides, the gap in r²SCAN with a U missed measured ones by 0.5 eV on average, and was about as often too wide as too narrow.", "r²SCAN+U can choose the wrong magnetic order, or give one to a crystal that really has none."], "caution": "The crystal's structure or ground state is in some doubt; see the notes after the results.", "values": {"refractive_index_at_long_wavelengths": 1.72, "electronic_permittivity": 2.96, "refractive_index_at_589_nm": 1.74, "refractive_index_at_589_nm_by_polarisation": {"at 10° from c": 1.73, "along b": 1.74, "at 28° from a": 1.75}, "birefringence_at_long_wavelengths": 0.016, "birefringence_at_589_nm": 0.017, "abbe_number": 53, "onset_of_direct_absorption_at_1_per_μm_eV": 5.0, "onset_above_band_gap_eV": 0.16, "onset_of_direct_absorption_at_10_per_μm_eV": 6.7, "direct_absorption_at_589_nm_per_μm": 0, "efficiency_of_an_ideal_solar_cell_0.5_μm_thick_by_direct_absorption_percent": 0.0}, "measured": ["Measured: refractive index 1.756 (ureyite, at 589 nm, middle principal value).", "Measured: refractive index 1.781 (at 589 nm, greatest principal value)."], "structure": {"cell": {"a": 9.593, "b": 8.714, "c": 5.28, "beta": 107.68}, "sites": [["Na", "4e", 0, 0.2006, 0.25], ["Cr", "4e", 0, 0.5924, 0.25], ["Si", "8f", 0.2072, 0.0916, 0.7648], ["O", "8f", 0.114, 0.4201, 0.1375], ["O", "8f", 0.1393, 0.2589, 0.6944], ["O", "8f", 0.1467, 0.0097, 0.9899]], "relaxed_in": "r²SCAN+U (U = 1 eV on Cr)", "starting_structure": "a measured one from the Crystallography Open Database"}, "ground_state": {"method": "r²SCAN+U", "program": "dft", "energy_above_hull_meV_per_atom": 0, "magnetic_order": "ferromagnetic", "kind_of_order_is_decided_in_this_method": false}, "notes_on_the_results": {"notes": ["Every transition is moved up by 1.60 eV, which makes the least direct gap 4.98 eV, as in HSE06. The band gap in HSE06 is 4.83 eV, and without phonons nothing is absorbed between the two.", "The transition across r²SCAN+U's least direct gap, at a point near k = (0.02, 0.01, 0.42), is weak: its Kane energy 2|p|²/m is 0.09 eV, as a mean over polarisations. That is summed over the 2 transitions within about 0.03 eV of the lowest. The first transition at that point whose mean Kane energy is 1 eV or more lies 2.45 eV higher.", "Some polarisation reaches 1 per μm at 4.98 eV, and at 5.08 eV all of them do, a spread of 0.10 eV. The first polarisation lies perpendicular to the bc plane and the last along b, 90° apart.", "Up to 12 eV, the mean ε₂, smoothed, has peaks of 0.34 at 5.7 eV and 2.5 at 8.1 eV.", "The remaining notes are on the crystal's structure and ground state.", "The magnetic order is undecided, since the lowest states are too close to rank with confidence.", "The gap depends on the order: in r²SCAN+U and on the same k-points, another state, with opposed spins and no net moment, has a gap that is 0.12 eV wider."]}, "run_times": {"this_property": ["HSE06 single point with band energies (20 atoms, 30 k-points, bands at 6 k-points, spin-polarised): 35 s on 16 vCPUs (AMD EPYC).", "r²SCAN+U single point with independent-particle optics, 2 runs (20 atoms, 240 k-points, spin-polarised): 28 s (1 k-point for the optics, 39 empty bands) and 9.8 min (61 empty bands) on 16 vCPUs (AMD EPYC).", "Together these used 2.9 vCPU-hours."]}}